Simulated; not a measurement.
{"formula": "LiF", "space_group": "Fm-3m", "property": "sound speeds, the Debye temperature, and rough estimates of the thermal conductivity", "method": {"name": "Christoffel's equation for sound, starting from the crystal as relaxed in PBE+D3", "program": "dft", "run_in": "PBE+D3", "by_quantity": ["Debye temperature, longitudinal speed of sound, transverse speed of sound: PBE+D3, from the elastic constants"], "in_general": "The elastic constants, from strained cells in the ground state's own method, give the speeds and the Debye temperature. Cahill's model gives the conductivity of a glass, and Slack's formula a rough one for the crystal, with no scattering calculated and the anharmonicity guessed from Poisson's ratio. In our test on 51 measured crystals, with r²SCAN's elastic constants, Slack's was typically off by a factor of 2.6, either way. The ground state's own program gives the stresses. Our own scripts fit the elastic constants to them, and apply the published formulas."}, "values": {"longitudinal_sound_speed_of_a_polycrystal_in_km/s": 7.4, "shear_sound_speed_of_a_polycrystal_in_km/s": 4.5, "Debye_mean_of_the_sound_speeds_in_km/s": 4.96, "highest_sound_speed_in_any_direction_in_km/s": 7.71, "lowest_sound_speed_in_any_direction_in_km/s": 4.0, "acoustic_impedance_of_a_polycrystal_in_MRayl": 19.9, "Debye_temperature_from_the_elastic_constants_in_K": 738, "least_lattice_thermal_conductivity_at_300_K_by_Cahill's_model_in_W/(m_K)": 1.67, "lattice_thermal_conductivity_at_300_K_by_Slack's_formula_in_W/(m_K)": 42.0}, "structure": {"cell": {"a": 4}, "sites": [["Li", "4a", 0, 0, 0], ["F", "4b", 0.5, 0.5, 0.5]], "relaxed_in": "PBE+D3", "starting_structure": "a measured one from the Crystallography Open Database"}, "notes_on_the_results": {"notes": ["Sound, from the elastic constants by the DFT code's PBE+D3: in a polycrystal 7.40 km/s lengthwise and 4.50 in shear, from a bulk modulus of 74.7 GPa, a shear modulus of 54.6 GPa and a density of 2.69 g/cm³. Its acoustic impedance is 19.9 MRayl.", "The three waves' speeds in km/s are 7.00, 4.88 and 4.88 along a. Over all directions they range from 4.00 to 7.71.", "Debye temperature: 738 K, from a mean speed of 4.96 km/s, which is over the single crystal's directions and weights the slowest waves most.", "Cahill's model gives 1.67 W/(m K) at 300 K for the conductivity that its lattice would have as a glass, which is roughly the least that it could have.", "Slack's formula gives 42 W/(m K) at 300 K, for 2 atoms in the primitive cell and a Grüneisen parameter of 1.31, which is only guessed from Poisson's ratio, 0.21. No scattering of phonons was calculated."]}, "run_times": {"this_calculation": ["PBE+D3 relaxation in a fixed cell for the elastic constants, 2 runs (2 atoms, 10×10×10 k-mesh, 1 step): 2 to 4 s each on 4 vCPUs (Intel Xeon)."]}}